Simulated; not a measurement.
{"material": "amorphous Zr₆₃Al₂₂Cu₁₅", "nominal_atomic_percent": {"Al": 22.0, "Cu": 15.0, "Zr": 63.0}, "how_its_cells_were_made": "The learned potential PET-MAD-S 1.6 cooled 6 melts of about 100 atoms (starting temperature 2200 to 2400 K) at 24 to 26 K/ps, with its pressure corrected to DFT's, to 45% of their starting temperature, and then to 300 K in a few ps. VASP, in r²SCAN at one k-point, without spin, then relaxed each glass's atoms and volume at 0 K. So fast a quench leaves more disorder than a real glass has, and the composition may really crystallise or unmix.", "cell": "Number 6 of 6. One cell's values scatter about the glass's.", "atoms_in_the_cell": {"Al": 23, "Cu": 15, "Zr": 64}, "structure": {"method": "A learned potential's quench, relaxed in r²SCAN by VASP.", "cubic_cell_side_angstrom": 12.664, "positions_angstrom": {"Al": [[8.39, 8.66, 1.33], [5.2, 12.23, 10.04], [9.61, 10.98, 10.33], [0.36, 10.44, 4.93], [5.1, 4.66, 11.69], [2.63, 10.62, 6.56], [11.98, 4.96, 3.51], [4.49, 1.3, 2.12], [2.65, 0.54, 11.28], [10.19, 2.12, 5.85], [6.65, 2.58, 3.0], [6.33, 10.35, 2.19], [8.68, 7.6, 6.09], [11.74, 7.14, 1.59], [10.2, 2.58, 0.93], [7.55, 2.57, 5.46], [0.3, 6.71, 8.8], [4.7, 6.89, 3.32], [12.38, 7.48, 4.08], [12.59, 3.28, 5.5], [3.62, 8.79, 11.45], [7.55, 5.58, 7.33], [0.57, 3.96, 10.66]], "Cu": [[12.32, 1.32, 6.93], [2.27, 5.32, 8.25], [5.5, 7.12, 10.9], [6.86, 8.05, 3.31], [1.5, 8.47, 10.05], [3.96, 6.57, 0.41], [7.39, 10.99, 9.25], [1.12, 8.84, 7.54], [5.38, 9.77, 10.2], [8.89, 11.08, 1.89], [5.86, 8.81, 0.03], [5.76, 4.05, 6.52], [6.37, 3.23, 9.96], [11.97, 11.7, 10.6], [4.01, 12.48, 5.75]], "Zr": [[5.2, 1.73, 11.95], [5.55, 10.82, 7.41], [2.36, 2.99, 6.94], [1.11, 7.81, 12.52], [2.36, 8.25, 4.89], [7.28, 10.89, 12.03], [3.61, 8.11, 8.16], [1.9, 6.28, 2.51], [11.41, 8.4, 6.43], [6.26, 12.57, 4.28], [0.84, 9.41, 2.28], [4.87, 9.74, 4.61], [2.56, 3.23, 12.58], [9.35, 10.01, 7.67], [11.59, 9.08, 9.71], [7.54, 3.36, 0.31], [6.83, 5.24, 4.29], [10.47, 9.54, 3.52], [0.66, 1.25, 9.37], [5.79, 7.47, 6.1], [7.92, 0.93, 10.27], [4.45, 2.3, 4.84], [11.35, 6.4, 11.21], [6.9, 8.1, 8.71], [1.84, 0.77, 1.59], [11.86, 3.97, 8.15], [10.12, 5.07, 5.79], [9.49, 5.68, 0.47], [1.95, 3.36, 3.48], [9.2, 3.91, 3.1], [8.61, 8.26, 11.07], [12.55, 1.41, 12.34], [12.53, 4.4, 0.78], [7.86, 5.39, 10.54], [10.69, 11.97, 5.41], [4.96, 5.45, 8.61], [3.07, 11.45, 3.37], [2.66, 5.98, 10.82], [11.86, 11.88, 2.32], [11.85, 1.98, 3.1], [9.44, 6.87, 3.41], [5.75, 1.57, 7.71], [10.31, 3.27, 10.86], [7.81, 10.14, 4.94], [9.96, 6.59, 8.55], [8.62, 3.13, 8.17], [9.08, 0.81, 3.29], [1.29, 0.56, 5.06], [1.15, 10.96, 12.39], [9.92, 0.08, 12.44], [3.67, 8.89, 1.68], [10.51, 0.78, 8.92], [3.13, 0.38, 8.17], [4.54, 4.27, 2.01], [6.67, 6.37, 0.96], [12.56, 11.26, 7.75], [3.36, 3.04, 9.78], [10.91, 9.61, 0.21], [8.18, 0.11, 6.95], [0.75, 5.87, 6.08], [3.58, 5.32, 5.35], [7.11, 0.44, 1.17], [4.36, 11.56, 0.29], [2.55, 10.78, 9.6]]}}, "density": {"method": "The volume that VASP's r²SCAN gave after the learned potential's quench.", "known_error": "Against 31 measured amorphous metals it was 3% high on average, and its root-mean-square error in a change was 9%.", "g_per_cm3": 6.06}, "resistivity": {"method": "Calculated by the Kubo–Greenwood formula, in r²SCAN without spin, by our plane-wave PAW DFT code, at 500 eV on a shifted 3×3×3 mesh. The formula's delta function is broadened to a half-width of 0.1 eV at 1/e of its height. The conductivity is averaged over the axes. The structure is VASP's relaxed one, with no thermal motion, so the temperature enters only by the Fermi function. Spin–orbit coupling, localisation beyond the cell, and a real sample's impurities, voids and surfaces are left out.", "known_error": "It narrowly missed our bar on 93 measured amorphous metals with under 40% of Mn, Fe and Co. It was about 10% low on average, and the root-mean-square error of the logarithm was 26% (32% among films), against 53% for one constant. By a split made afterwards, the 71 that are based on transition metals give 21% against 28%, with 83% of clearly different pairs in the right order, where our bar is 85%. All ten that measure over 300 µΩ cm came out at 0.4 to 0.7 of that. Only one of the 93 held nitrogen, and none was a boride or phosphide of an early transition metal.", "at_300_k_microohm_cm": 167.0, "at_other_broadenings_microohm_cm": {"0.05 eV": 175.0, "0.2 eV": 163.0, "0.4 eV": 161.0}, "notes_on_the_results": {"cautions": ["Among the checked alloys that were calculated at 100 to 200 µΩ cm, one constant did as well as this method (22%), so a small difference from another such alloy may not be real."]}}, "density_of_states": {"method": "Our sums over the same levels, in r²SCAN without spin, by our plane-wave PAW DFT code, each broadened by exp(−x²/s²) with s = 0.15 eV, and counting both spins.", "known_error": "It wasn't checked against measurements. A measured Sommerfeld coefficient is larger than the bare one, by the electrons' coupling to vibrations and spins.", "at_the_fermi_level_per_ev_and_atom": 0.87}, "run_times": ["r²SCAN ground state and Kubo–Greenwood sums in our DFT code (102 atoms): 334 s on 16 vCPUs (AMD EPYC)."]}